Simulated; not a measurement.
{"formula": "Ni6GaAl2", "space_group": "P-3m1", "property": "plasma frequency and Fermi velocity", "method": {"name": "r²SCAN", "program": "The DFT code and BoltzTraP2 26.3.1", "known_error": "In our tests on 28 metals, its plasma frequencies missed the measured ones by 13% in the median and were mostly too high, most of all in the magnets Fe and FeSn, at 1.7 and 2.6 times the measured."}, "notes": ["BoltzTraP2 interpolated the bands from 1748 irreducible k-points. The sums over the Fermi surface are at 300 K, without spin–orbit coupling. The plasma frequency is Drude's, unscreened. All electrons are taken to have one mean free path λ, which isn't calculated. Correlations that make electrons heavier are left out."], "structure": {"cell": {"a": 3.992, "c": 7.363}, "sites": [["Ni", "2c", 0, 0, 0.3309], ["Ni", "2d", "1/3", "2/3", 0.1046], ["Ni", "2d", "1/3", "2/3", 0.4436], ["Ga", "1a", 0, 0, 0], ["Al", "2d", "1/3", "2/3", 0.7625]], "relaxed_in": "r²SCAN", "starting_structure": "a calculated one from the Alexandria database"}, "values": {"plasma_frequency_eV": 4.55, "rms_fermi_velocity_1e5_m_per_s": 3.74, "resistivity_times_mean_free_path_1e-16_ohm_m2": 9.8, "lowest_plasma_frequency_eV": 4.38, "highest_plasma_frequency_eV": 4.63, "resistivity_times_mean_free_path_along_best_axis_1e-16_ohm_m2": 9.05, "resistivity_times_mean_free_path_along_worst_axis_1e-16_ohm_m2": 11.7}, "ground_state": {"method": "r²SCAN", "program": "dft", "energy_above_hull_meV_per_atom": 80, "magnetic_order": "none"}, "notes_on_the_results": {"notes": ["The plasma frequency is 4.63 eV in the ab plane and 4.38 along c, with a root mean square of 4.55. On their own k-mesh, these sums have 0.64 states per eV and atom at the Fermi level.", "The resistivity times λ is 9.05 × 10⁻¹⁶ Ω m² in the ab plane and 11.7 along c, with a harmonic mean of 9.80."]}, "run_times": {"this_property": ["r²SCAN single point with band energies (9 atoms, 576 k-points, bands at 101 k-points): 23 s on 4 vCPUs (Intel Xeon).", "r²SCAN single point with band energies, 7 runs (9 atoms, 576 k-points): from 7 s (bands at 261 k-points) to 11 s (bands at 874 k-points) on 16 vCPUs (AMD EPYC), summing to 63 s.", "BoltzTraP2, band interpolation and Boltzmann transport, 4 runs (9 atoms): from 9 s (8 bands, 101 irreducible k-points) to 23 s (9 bands, 1,748 irreducible k-points) on 4 vCPUs (AMD EPYC), summing to 51 s.", "Together these used 22 vCPU-minutes."]}}